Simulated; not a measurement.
{"formula": "ErPdSb", "space_group": "F-43m", "property": "phonon spectrum", "method": {"name": "harmonic phonons by finite displacements in r²SCAN", "program": "Our DFT code for the forces and phonopy 4.13 for the interpolation, with our own scripts for the force constants and sums", "known_error": "In our tests of r²SCAN on insulators without moments, the highest optical frequency at Γ, without any longitudinal shift, was typically 1.3% from the measured one (91 crystals) and the entropy at 298 K 1.2% (62), with nine in ten within about 6 and 4%, but one soft polar mode was 30% too low."}, "notes": ["The force constants are from frozen waves at 6 distinct wavevectors, on a superlattice that is at least 13 Å across.", "The sums over the modes are given whether or not the crystal survives to each temperature, and leave out anharmonicity and thermal expansion.", "The sums also lack the part of the 4f electrons that are held in the core.", "An instability between the calculated wavevectors could be missed, as could a weak one to a uniform strain.", "The Debye temperature is that of a Debye spectrum with the same mean frequency, and can lie far from the usual one, which rests on the sound waves.", "The dispersion's lines are in the reciprocal axes of the conventional cell, and run from Γ up to the wave that doubles the primitive cell. A point with * is interpolated, which is least sure for the lowest branches, and can make a real mode imaginary. Without the LO–TO splitting, its longitudinal modes may be too low at ζ = 0, and any interpolated point is less sure.", "Our tests of these vibrations against measurement had no crystal with a partly filled 4f shell in the core.", "The values leave out spin–orbit coupling.", "The remaining notes are on the crystal's structure and ground state.", "Er is calculated as trivalent, with its 4f electrons held in the core, so their moment and levels are left out. Its PAW file is pslibrary's, regenerated with an added f projector that was set by agreement with VASP.", "The ground state's values with spin–orbit coupling are our DFT code's without it, plus the changes that VASP finds in r²SCAN, since our DFT code can't add it with our PAW files that hold 4f electrons in the core."], "caution": "Some of these results are doubtful; see the notes after them.", "structure": {"cell": {"a": 6.518}, "sites": [["Er", "4a", 0, 0, 0], ["Pd", "4c", 0.25, 0.25, 0.25], ["Sb", "4b", 0.5, 0.5, 0.5]], "relaxed_in": "r²SCAN", "starting_structure": "a calculated one from the Materials Project"}, "values": {"has_imaginary_modes": false, "highest_frequency_cm-1": 166, "optical_frequencies_at_gamma_cm-1": [142, 142, 142, 150, 150, 150], "frequencies_at_zone_boundary_cm-1": {"L": [70, 70, 116, 121, 121, 139, 153, 156, 156], "X": [90, 90, 94, 104, 104, 131, 162, 164, 164]}, "dispersion_cm-1": {"(ζ, 0, 0)": {"ζ = 0": [0, 0, 0, 142, 142, 142, 150, 150, 150], "ζ = 1/4*": [29, 29, 52, 136, 136, 138, 153, 154, 154], "ζ = 1/2": [55, 55, 92, 127, 127, 128, 158, 160, 160], "ζ = 3/4*": [76, 76, 101, 115, 115, 127, 161, 163, 163], "ζ = 1": [90, 90, 94, 104, 104, 131, 162, 164, 164]}, "(ζ, ζ, 0)": {"ζ = 0": [0, 0, 0, 142, 142, 142, 150, 150, 150], "ζ = 1/4*": [38, 41, 72, 131, 135, 137, 152, 155, 159], "ζ = 1/2": [69, 75, 109, 117, 122, 134, 153, 155, 165], "ζ = 3/4*": [87, 91, 96, 108, 111, 134, 158, 161, 165], "ζ = 1": [90, 90, 94, 104, 104, 131, 162, 164, 164]}, "(ζ, ζ, ζ)": {"ζ = 0": [0, 0, 0, 142, 142, 142, 150, 150, 150], "ζ = 1/8*": [24, 24, 47, 137, 139, 139, 152, 152, 155], "ζ = 1/4*": [46, 46, 88, 130, 133, 133, 155, 155, 159], "ζ = 3/8*": [63, 63, 115, 125, 125, 127, 156, 156, 158], "ζ = 1/2": [70, 70, 116, 121, 121, 139, 153, 156, 156]}}, "density_of_states": {"bin_width_cm-1": 10, "percent_of_modes": [0, 0, 0, 1, 1, 2, 4, 7, 7, 4, 7, 13, 8, 11, 0, 20, 13]}, "mean_frequency_cm-1": 121, "mean_frequency_by_element_cm-1": {"Er": 110, "Pd": 122, "Sb": 131}, "debye_temperature_of_the_mean_frequency_K": 232, "widest_gap_cm-1": 8, "branch_groups": [{"branches": 6, "range_cm-1": [0, 142], "kinetic_energy_percent": {"Er": 41, "Pd": 33, "Sb": 27}}, {"branches": 3, "range_cm-1": [150, 166], "kinetic_energy_percent": {"Sb": 47, "Pd": 35, "Er": 19}}], "zero_point_energy_meV_per_atom": 22.5, "vibrational_free_energy_meV_per_atom": {"50 K": 22, "100 K": 16, "200 K": -8, "298 K": -44, "600 K": -199, "1000 K": -464}, "vibrational_entropy_J_per_K_mol_atoms": {"50 K": 4.9, "100 K": 15.5, "200 K": 30.5, "298 K": 40.0, "600 K": 57.1, "1000 K": 69.8}, "isochoric_heat_capacity_J_per_K_mol_atoms": {"50 K": 10.4, "100 K": 19.3, "200 K": 23.3, "298 K": 24.2, "600 K": 24.8, "1000 K": 24.9}, "isochoric_specific_heat_at_298_K_J_per_g_K": 0.184, "mean_on_site_force_constant_N_per_m": {"Er": 131, "Pd": 101, "Sb": 131}, "rms_displacement_along_one_axis_at_298_K_Å": {"Er": 0.075, "Pd": 0.084, "Sb": 0.073}, "rms_displacement_along_one_axis_at_0_K_Å": {"Er": 0.032, "Pd": 0.038, "Sb": 0.034}}, "ground_state": {"method": "r²SCAN", "program": "our DFT code", "energy_above_hull_meV_per_atom": 0, "magnetic_order_without_4f_moments": "none"}, "notes_on_the_results": {"notes": ["With so small a gap the electrons are smeared by 0.15 eV, as a metal's are, which can put some of them across it.", "The band gap in r²SCAN is too small for Born charges, so the LO–TO splitting is left out near Γ, and the top of each band of modes may be too low. So may the highest frequency, and any gap between the bands may be too wide or not be real.", "The zone's boundary is listed only where a wave doubles the cell. The softest mode there has 45% of its kinetic energy on Er, 41% on Pd and 14% on Sb, and moves the atoms mostly across the wavevector. Pd moves furthest.", "The remaining notes are on the crystal's structure and ground state.", "Without spin–orbit coupling, a narrow gap in r²SCAN of a compound of Sb, Te, Hg or Tl can be too wide as well as too narrow."]}, "run_times": {"this_property": ["Our DFT code, r²SCAN single point (3 atoms, 3,456 k-points): 14 s on 4 vCPUs (AMD EPYC).", "Our DFT code, r²SCAN single point, 14 runs: from 33 s (3 atoms, 3,456 k-points) to 2.4 min (12 atoms, 864 k-points) on 16 vCPUs (AMD EPYC), summing to 19 min.", "phonopy, phonon spectrum and thermal properties from given force constants (3 atoms): 2 s on 4 vCPUs (AMD EPYC).", "phonopy, phonon density of states from given force constants (3 atoms): 2 s on 4 vCPUs (AMD EPYC).", "phonopy, phonon dispersion from given force constants (3 atoms): 2 s on 4 vCPUs (AMD EPYC).", "Together these used 5.1 vCPU-hours."]}}